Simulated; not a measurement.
{"formula": "CaMgZnF6", "space_group": "P-31c", "property": "lattice thermal conductivity", "of": {"temperature_K": 300}, "method": {"name": "the phonons' Boltzmann equation with three-phonon, four-phonon and isotope scattering, and wave-like tunnelling between branches, on forces from r²SCAN", "program": "The DFT code, phono3py 4.13 and FourPhonon 1.3, with our own scripts for the force constants", "known_error": "In our test of r²SCAN near 300 K on 44 crystals that are bonded in three dimensions, it lay typically 13% above single crystals' measured values and 50% above polycrystals', and one in ten was off by a factor of 2."}, "notes": ["Mg and Zn are ordered here on sites with like surroundings, over which a real sample may mix them at random. The conductivity is the ordered model's. Scattering by disorder is left out, so the disordered alloy's may be several times lower, above all where it mixes unlike masses.", "The conductivity is a mean over directions, for the perfect lattice as it is at 0 K, whether or not that survives to this temperature.", "The force constants were fitted to the forces in 78 randomly displaced supercells, with Born charges found by perturbation theory with r²SCAN.", "The strongest bonds set the cubic forces' share, which says little of a loosely held atom.", "The carriers' medians are weighted by the heat that each mode carries, and that of the free path needn't be the product of the other two. These medians follow whichever modes still carry the heat, so more scattering can raise them.", "Branches are counted from the lowest at each wavevector.", "The phonons' mesh has 405 wavevectors, and a listed mode's share of the heat is that of all its equivalent wavevectors together. The modes nearest Γ also stand for the longer waves that the mesh misses, so their shares, and those of the lowest frequencies, depend on the mesh.", "Tunnelling between branches is in the conductivity, and is left out of the shares of the heat and of the medians.", "Wavevectors q are in the reciprocal axes of the conventional cell.", "The remaining notes are on the crystal's structure and ground state.", "The gap of a halide in r²SCAN is typically 25 to 35% too narrow, by our tests."], "structure": {"cell": {"a": 5.21, "c": 9.728}, "sites": [["Ca", "2b", 0, 0, 0], ["Mg", "2c", "1/3", "2/3", 0.25], ["Zn", "2d", "2/3", "1/3", 0.25], ["F", "12i", 0.0066, 0.3568, 0.1385]], "relaxed_in": "r²SCAN", "starting_structure": "a calculated one from the Alexandria database"}, "values": {"conductivity_W_per_m_K": 5.4, "conductivity_by_axis_W_per_m_K": {"a": 5.9, "b": 5.9, "c": 4.3}, "isotopically_pure_conductivity_W_per_m_K": 5.4, "conductivity_in_100_nm_grains_W_per_m_K": 4.1, "conductivity_by_axis_within_one_100_nm_grain_W_per_m_K": {"a": 4.4, "b": 4.4, "c": 3.3}, "frequency_below_which_heat_is_carried_in_100_nm_grains_cm-1": {"50%": 77, "90%": 222}, "percent_of_heat_by_the_lowest_three_branches_in_100_nm_grains": 54, "lattice_thermal_diffusivity_mm2_per_s": 2.0, "isochoric_heat_capacity_MJ_per_m3_K": 2.77, "heat_carriers": {"median_free_path_nm": 25, "median_speed_km_per_s": 2.9, "median_lifetime_ps": 7.6, "percent_of_heat_capacity_that_carries_half_the_heat": 1.0}, "frequency_below_which_heat_is_carried_cm-1": {"50%": 65, "90%": 189}, "percent_of_heat_by_frequency_cm-1": {"0 to 50": 29, "50 to 100": 44, "100 to 150": 12, "150 to 200": 6, "200 to 250": 4, "250 to 300": 2, "over 300": 3}, "percent_of_heat_by_branch": {"1": 23, "2": 20, "3": 23, "4": 5, "5": 6, "6": 2, "7 to 54": 22}, "modes_that_carry_the_most_heat": [{"branch": 3, "at": "q = (1/9, 0, 0)", "equivalent_wavevectors": 6, "frequency_cm-1": 51, "speed_km_per_s": 6.1, "lifetime_ps": 20, "percent_of_heat": 8.0}, {"branch": 1, "at": "q = (1/9, 0, 1/5)", "equivalent_wavevectors": 12, "frequency_cm-1": 29, "speed_km_per_s": 3.0, "lifetime_ps": 40, "percent_of_heat": 6.2}, {"branch": 3, "at": "q = (1/9, 0, 1/5)", "equivalent_wavevectors": 12, "frequency_cm-1": 65, "speed_km_per_s": 5.6, "lifetime_ps": 9.2, "percent_of_heat": 5.0}, {"branch": 2, "at": "q = (1/9, 0, 1/5)", "equivalent_wavevectors": 12, "frequency_cm-1": 35, "speed_km_per_s": 3.7, "lifetime_ps": 18, "percent_of_heat": 4.4}, {"branch": 2, "at": "q = (1/9, 0, 0)", "equivalent_wavevectors": 6, "frequency_cm-1": 32, "speed_km_per_s": 3.8, "lifetime_ps": 22, "percent_of_heat": 3.3}, {"branch": 1, "at": "q = (1/9, 0, 0)", "equivalent_wavevectors": 6, "frequency_cm-1": 23, "speed_km_per_s": 2.7, "lifetime_ps": 38, "percent_of_heat": 3.0}, {"branch": 3, "at": "q = (0, 0, 1/5)", "equivalent_wavevectors": 2, "frequency_cm-1": 34, "speed_km_per_s": 4.9, "lifetime_ps": 34, "percent_of_heat": 2.5}, {"branch": 1, "at": "q = (1/9, 0, 2/5)", "equivalent_wavevectors": 12, "frequency_cm-1": 42, "speed_km_per_s": 2.8, "lifetime_ps": 16, "percent_of_heat": 1.8}], "heat_capacity_weighted_anharmonic_linewidth_percent_of_frequency": 2.3, "cubic_forces_at_classical_thermal_displacements_percent_of_harmonic": 22, "four_phonon_percent_of_heat_carrying_phonons_scattering": 8, "tunnelling_percent_of_conductivity": 11}, "ground_state": {"method": "r²SCAN", "program": "dft", "energy_above_hull_meV_per_atom": 21, "magnetic_order": "none"}, "notes_on_the_results": {"notes": ["The conductivity would be 7% higher without four-phonon scattering, and unchanged in the relaxation-time approximation.", "Our own correction for the longest sound waves, which phono3py's mesh samples poorly, gives 13% of the conductivity.", "The grains' walls are taken to scatter every phonon. The conductivity in grains includes 0.62 W/(m K) of tunnelling, which was calculated again with the walls' scattering added to the modes' widths. The values by axis within one grain include tunnelling.", "Tunnelling isn't calculated again for the mean values without four-phonon scattering and with one isotope of each element, but is held at 0.62 W/(m K).", "By the fitted force constants, the lowest optical mode at Γ is 97 cm⁻¹, moving the atoms mostly perpendicular to c, with 53% of its kinetic energy on F, 37% on Zn and 10% on Mg; and the lowest mode of the waves that double the cell, at M, is 56 cm⁻¹, with 37% of its kinetic energy on Zn, 29% on Ca and 28% on F. A mode can be low because its atoms are heavy, so these shares needn't show which atom is held most loosely.", "A separate calculation of its harmonic spectrum, by frozen waves, found no imaginary mode at its own wavevectors."]}, "run_times": {"this_property": ["Drawing of randomly displaced supercells: 2 s on 4 vCPUs (AMD EPYC).", "r²SCAN single point, 76 runs: from 7 s (54 atoms, 2×2×2 k-mesh) to 19 s (90 atoms, 2×2×2 k-mesh) on 16 vCPUs (AMD EPYC), summing to 14 min.", "r²SCAN single point, 6 runs (54 atoms, 6 k-points): 13 to 15 s each on 4 vCPUs (AMD EPYC), summing to 83 s.", "r²SCAN DFPT permittivity and Born charges with their ground state (18 atoms, 48 k-points, further k-points of its own for the field's response): 15 s on 16 vCPUs (AMD EPYC).", "phono3py and FourPhonon, phonon Boltzmann transport with three-phonon scattering and randomly sampled four-phonon processes, after a fit of force constants to given forces (18 atoms, 405 three-phonon q-points): 3.9 min on 16 vCPUs (AMD EPYC).", "Together these used 4.8 vCPU-hours."]}}